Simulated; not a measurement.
{"formula": "CaLaMnTiO6", "space_group": "Pc", "property": "orbital make-up of the electronic states", "method": {"name": "r²SCAN+U (U = 1.7 eV on Mn and 1.4 eV on Ti), with Löwdin's projections of the states", "program": "our DFT code", "known_error": "In our tests on eleven compounds of Cr to Ni, VASP's U, which acts on other orbitals than our DFT code's, gave the d states 1 to 9 points more of the valence edge, in one made the lowest empty state another band's, and moved the d states' centre up by up to 0.4 eV and the anion's p down by up to 0.6 in the five where those were compared, while another choice of orbitals often changes a share by 10 to 60% of itself."}, "notes": ["Our DFT code projects the states on free atoms' orbitals, made orthogonal by Löwdin's method, and our own script averages over energy, so counts and shares are approximate.", "A shell's centre is the mean energy of the middle 80% of its filled states, over all its element's atoms, and its marks are the means around their 10% and 90% points. Its count includes its share of the bonds, so a formally empty shell has one too.", "What a shell has below the lowest energy that is counted, as in the 2s bands of N, O and F, is left out, so its count can be short.", "Energies are from the valence-band top, and states are counted down to −12 eV. A shell may have gaps between its marks, so its centre is a mean and needn't be a level. Weight in a distant band can pull a mark far out, and the centre too.", "The U lowers the filled states of the shell that it acts on and raises the empty ones, so these figures depend on its size.", "The shares of the highest filled and the lowest empty state are means over any states that are degenerate with them. Those within 0.3 eV can differ, since a flatter band nearby can outweigh that state.", "The rest of the states lies in shells that aren't named, such as most elements' outer s, or in no orbital, as between the atoms. Most metals' empty p shells aren't projected on, so their neighbours' counts and shares take in part of that weight.", "The empty d shell of Ca is projected on for the shares, and not for the counts.", "The d shells of Ca and La are wide enough to take in part of the neighbours' states, so their weight in the filled states can be too high.", "The f shell of La is empty in the free atom, so its count is mixed in from other states, and its weight in the filled states depends much on the projection.", "The remaining notes are on the crystal's structure and ground state.", "In our tests on oxides, the gap in r²SCAN with a U missed measured ones by 0.5 eV on average, and was about as often too wide as too narrow.", "r²SCAN+U can choose the wrong magnetic order, or give one to a crystal that really has none."], "caution": "The crystal's structure or ground state is in some doubt; see the notes after the results.", "structure": {"cell": {"a": 5.531, "b": 5.605, "c": 9.324, "beta": 125.78}, "sites": [["Ca", "2a", 0, 0.2035, 0], ["La", "2a", 0.4842, 0.2826, 0.4992], ["Mn", "2a", 0.7405, 0.2503, 0.2485], ["Ti", "2a", 0.2408, 0.2504, 0.7504], ["O", "2a", 0.0008, 0.4487, 0.7921], ["O", "2a", 0.0701, 0.0304, 0.2863], ["O", "2a", 0.3994, 0.4674, 0.207], ["O", "2a", 0.4787, 0.0432, 0.7113], ["O", "2a", 0.5762, 0.2668, 0.0046], ["O", "2a", 0.9146, 0.2292, 0.4936]], "relaxed_in": "r²SCAN+U (U = 1.7 eV on Mn and 1.4 eV on Ti)", "starting_structure": "a calculated one from the Materials Project"}, "values": {"filled_shells": {"La 5d": {"electrons_per_atom": 1.2, "centre_eV": -4.18, "lower_mark_eV": -5.8, "upper_mark_eV": -2.4}, "La 4f": {"electrons_per_atom": 0.2, "centre_eV": -3.11, "lower_mark_eV": -5.1, "upper_mark_eV": -2.0}, "Mn 3d": {"electrons_per_atom": 4.9, "centre_eV": -4.29, "lower_mark_eV": -6.1, "upper_mark_eV": -1.4}, "Ti 3d": {"electrons_per_atom": 1.9, "centre_eV": -4.54, "lower_mark_eV": -5.9, "upper_mark_eV": -2.7}, "O 2p": {"electrons_per_atom": 5.0, "centre_eV": -3.61, "lower_mark_eV": -5.6, "upper_mark_eV": -2.0}}, "shares_within_0.3_eV_of_the_valence_band_top_percent": {"O 2p": 53, "Mn 3d": 39, "Ti 3d": 2, "La 5d": 1, "the rest": 4}, "shares_within_0.3_eV_of_the_conduction_band_bottom_percent": {"Mn 3d": 51, "O 2p": 22, "Ti 3d": 18, "La 5d": 1, "the rest": 8}, "shares_of_the_highest_filled_state_percent": {"O 2p": 57, "Mn 3d": 38, "La 5d": 1, "the rest": 3}, "shares_of_the_lowest_empty_state_percent": {"Mn 3d": 53, "Ti 3d": 22, "O 2p": 16, "La 5d": 1, "the rest": 8}}, "ground_state": {"method": "r²SCAN+U", "program": "our DFT code", "energy_above_hull_meV_per_atom": 26, "magnetic_order": "antiferromagnetic"}, "notes_on_the_results": {"notes": ["The remaining notes are on the crystal's structure and ground state.", "The electrons with a U may settle in several states, and this is the lowest that a search found in this cell."]}, "run_times": {"this_property": ["Our DFT code, r²SCAN+U single point with density of states, 2 runs (40 atoms, 4×4×4 k-mesh, 392-point k-mesh for the density of states, spin-polarised): 7.9 to 9.1 min each on 16 vCPUs (AMD EPYC).", "Of these, the runs added for the analysis of the shells (methods run: r²SCAN+U) used 2.1 vCPU-hours.", "Of these, the runs added for the analysis of the band edges (methods run: r²SCAN+U) used 2.4 vCPU-hours.", "A calculation may also rest on runs that weren't added for it."]}}